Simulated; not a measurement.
{"formula": "Pd3Se2", "space_group": "Cmcm", "property": "Bader charges", "method": {"name": "r²SCAN, with Bader's analysis of the density", "program": "our DFT code", "known_error": "In our tests on over 100 crystals, our DFT code's and VASP's mean charges of an element differed by 0.01 e in the median, and by about 0.3 e at most, in perchlorates, where our DFT code's match a calculation with all the electrons."}, "notes": ["Sites are numbered by element in the order of the structure's list, and are given only where an element's atoms differ by 0.05 e or more.", "A Bader charge is not an oxidation state: in a salt it's usually smaller, and in an alloy it also counts how the atoms share the space.", "Our own script averages the atoms' charges, and gives any maximum of the density on a bond between two like atoms of a non-metal or metalloid to those atoms.", "Electrons between the atoms, as in an electride, count as an atom's unless the density has a maximum there."], "caution": "The crystal's structure or ground state is in some doubt; see the notes after the results.", "values": {"mean_charges_e": {"Pd": 0.14, "Se": -0.21}, "charges_of_unlike_sites_e": {"Se1": -0.26, "Se2": -0.16}, "mean_basin_volumes_Å3": {"Pd": 16.2, "Se": 18.8}}, "structure": {"cell": {"a": 3.591, "b": 12.294, "c": 7.805}, "sites": [["Pd", "4c", 0, 0.4641, 0.25], ["Pd", "8f", 0, 0.3363, 0.5696], ["Se", "4a", 0, 0, 0], ["Se", "4c", 0, 0.2606, 0.25]], "relaxed_in": "r²SCAN", "starting_structure": "a calculated one from the Alexandria database"}, "ground_state": {"method": "r²SCAN", "program": "our DFT code", "energy_above_hull_meV_per_atom": 76, "magnetic_order": "none"}, "notes_on_the_results": {"notes": ["The remaining notes are on the crystal's structure and ground state.", "Another structure of this formula, one built by analogy with a form of Ni₃Se₂, in space group R32, lies 59 meV per atom below the crystal."]}, "run_times": {"this_property": ["Our DFT code, r²SCAN single point with Bader charges (10 atoms, 540 k-points): 29 s on 4 vCPUs (AMD EPYC)."]}}